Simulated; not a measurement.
{"formula": "MnTa2Se4", "space_group": "C2/m", "property": "magnetic moments under pressure", "method": {"name": "r²SCAN, from cells of slightly less and more volume with the shape and atoms relaxed, at 0 K", "program": "dft", "known_error": "In our tests of r²SCAN on three strongly magnetic metals, the net moment's fall with pressure was within 12% of the measured one in two of them, but three times too small in YFe₂, and in 29 crystals whose d ln m/d ln V was 1 or more, another meta-GGA found no magnetic order in half, and typically differed by a factor of two in the rest."}, "notes": ["The values leave out spin–orbit coupling.", "The remaining notes are on the crystal's structure and ground state.", "A non-collinear magnetic order, of which none was calculated, may be lower.", "Without a U, r²SCAN can turn an insulating sulfide or selenide with moments into a metal, as r²SCAN did GaV₄S₈ in our tests, though most such metals had no gap in HSE06 either.", "r²SCAN can give a metal moments that are too large, or that the real one lacks, and can choose the wrong order."], "values": {"log_moment_slope_with_log_volume": 0.22, "hydrostatic_bulk_modulus_GPa": 79.6}, "structure": {"cell": {"a": 14.242, "b": 3.485, "c": 6.315, "beta": 115.18}, "sites": [["Mn", "2a", 0, 0, 0], ["Ta", "4i", 0.2534, 0, 0.3175], ["Se", "4i", 0.1053, 0, 0.4536], ["Se", "4i", 0.3572, 0, 0.0203]], "relaxed_in": "r²SCAN", "starting_structure": "a calculated one from the Alexandria database"}, "ground_state": {"method": "r²SCAN", "program": "dft", "energy_above_hull_meV_per_atom": 23, "magnetic_order": "antiferromagnetic"}, "notes_on_the_results": {"notes": ["With 2% less and more volume (steps of 0.02 in ln V), and the shape and atoms relaxed, in the same magnetic order, the pressure changes by +1.67 and −1.51 GPa, which is a bulk modulus of 79.6 GPa. Each 1% of volume changes a by 0.45%, b by 0.27% and c by 0.26%, and the angles too.", "The integral of the spin density's size, which is 0.69 μB per atom, changes by −0.46% when squeezed and by +0.42% when stretched, so d ln m/d ln V is 0.22."]}, "run_times": {"this_property": ["r²SCAN relaxation in a fixed cell, 11 runs (14 atoms, 7×7×7 k-mesh, spin-polarised): from 59 s (2 steps) to 1.9 min (6 steps) on 16 vCPUs (AMD EPYC), summing to 16 min."]}}